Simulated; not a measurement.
{"title": "On fluorinated anatase TiO₂(101), with 10.3 F per nm², one Ti atom takes 2 CH₃ in exchange for the surface's halide", "sort": "ligand exchange", "process": "A model of a step in thermal atomic layer etching. Materials and reagents are varied systematically, so this pair needn't be a known or workable etch.", "surface": "fluorinated anatase TiO₂(101), with 10.3 F per nm². The reacting atom is one of the top Ti atoms, chosen for its bonds to F. It starts with 4 O and 2 F as neighbours, of which 1 F is terminal.", "notation": "Each energy is that of its equation's right side less the left, so it's negative where energy is released. What isn't in square brackets is a gas.", "series": [{"series": "On fluorides and fluorinated surfaces, a metal atom takes 2 CH₃ in exchange for the surface's halide", "what_changes": "the surface", "here": "fluorinated anatase TiO₂(101), with 10.3 F per nm²"}, {"series": "On fluorinated anatase TiO₂(101), with 10.3 F per nm², one Ti atom takes 2 of an anionic ligand in exchange for the surface's halide", "what_changes": "the ligand", "here": "CH₃"}, {"series": "On fluorinated anatase TiO₂(101), with 10.3 F per nm², one Ti atom takes one CH₃ after another", "what_changes": "their number", "here": 2}], "method": {"slab": "The slab was cut from the bulk crystal, with 4 corrugated layers, of which the lowest is held. Some of the top layer's O were each exchanged for two F, at places that were sought with the learned potential PET-MAD and ranked in r²SCAN+rVV10. Its back has the same ending, which is held too. For this record DFT relaxed all but the 42 held atoms of the slab's 156 (Ti₄₈O₈₄F₂₄), in a periodic cell of 11.33 by 10.25 Å at 90° (1.16 nm²) that is 35 Å high.", "dft": "Plane-wave PAW DFT in our DFT code, with a cutoff of 570 eV (around which the plane waves fade out), a 2×2 mesh of k-points shifted from Γ by 0.5 and 0.5 of a step, Gaussian smearing of 0.02 eV and a dipole correction. Each gas is one molecule in a box, at the same cutoff. Structures were converged on r²SCAN+rVV10's own forces, to 0.03 eV/Å unless a doubt says otherwise, by our optimiser, in which a learned potential only chooses the next point. Each energy is then a single point with a search for lower electronic states, magnetic ones included. The values in HSE06-D3(BJ), rev-vdW-DF2, RPBE and ωB97M-V are such single points on r²SCAN+rVV10's structures, and not those methods' own minima or saddles. RPBE has no dispersion term, so can put a state that dispersion binds, as it does a large adsorbed molecule, far too high.", "search": "Each changed surface was searched with the potential PET-MAD-S 1.6, learned from r²SCAN without spin, with D3(BJ) added, in 144 to 576 relaxations from random starts, short hot dynamics, ligands placed anew and hops of anions. Only forms in which every ligand is whole and bonded to the reacting atom, and no other metal atom has moved by over 1.6 Å, were counted. Those counts include a deeper search, from new starts and with more moves of anions, for the surface with 2 CH₃ on its Ti atom and 2 F fewer and the surface without its Ti atom and 4 F. The vacancy was also searched without the limit on moves, which found nothing over 0.1 eV below the given form. More starts were then made from these states' forms and their relatives' (with other ligands, or more or fewer, on this slab or a like one), and most were first relaxed and ranked with a second learned potential. Such a start led DFT to the given form of [the surface without its Ti atom and 4 F]. This record's counts and times leave out that ranking, and the starts that weren't kept. Molecules' shapes and spins were searched with the learned potential OrbMol-v2. DFT relaxed the lowest one or few of each, and its own lowest is given. A lower form may exist."}, "known_errors": ["This sort missed our check against the temperatures at which chlorosilanes and TiCl₄ begin to etch fluoride powders, which tests only an order. Over 17 cases, the energy of an atom's whole removal from one flat face in r²SCAN+rVV10 put 28 of 38 like pairs (74%) in the measured order, where the mark was 75% and chance gives 50%. Those cases rest on seven slabs, and no other ligand or sort of surface was tested.", "A search with twice the effort and another seed led DFT to a form of one of the changed surfaces over 0.1 eV lower in 11 of 46 repeated cases (by up to 1.33 eV). Those repeats were made without any deeper search. On halides, slabs with 1.5 to 2.1 times the atoms changed 12 cases' energies by 0.076 eV on average (2.1% of their mean size), and by at most 0.22. VASP, on the same structures and where it found the same total moments, changed 26 cases' energies by 0.035 eV on average (1.3% of their mean size), and by at most 0.18. A finer k-mesh changed 24 cases' energies by 0.007 eV on average (0.2% of their mean size), and by at most 0.08.", "With two or more ligands on the atom, one search alone can miss a far lower form. ", "Molecules and crystals passed our check of the changes between like cases, against measured or tabulated enthalpies, which include the vibrations that these energies lack. r²SCAN+rVV10's mean errors, with their shares of the enthalpies' mean size, were 0.17 eV (5%) for 19 sublimations of halides, 0.10 eV (9%) for 13 gaseous dimers and adducts, 0.31 eV (33%) for 9 gas reactions that each exchange two to four F for Cl (half of it from InF₃ alone) and 0.33 eV (35%) for 4 reactions that form gaseous acetylacetonates. In the first two groups its values mostly lie above the enthalpies. On r²SCAN+rVV10's structures the four shares were 4, 8, 50 and 52% in HSE06-D3(BJ); 11, 10, 39 and 46% in rev-vdW-DF2; 43, 42, 41 and 53% in RPBE; 4, 5, 35 and 24% in ωB97M-V.", "Energies are electronic ones, extrapolated to no smearing, with no zero-point, thermal or entropy terms and no spin–orbit coupling. They hold for this slab and coverage, and the slab's size wasn't varied for this case.", "These are differences between minima. No barrier was calculated, nor any decomposition of the ligands, and each gas is the one written molecule, though some would condense or form larger ones."], "values": [{"quantity": "energy to take up the last ligand from its acid", "definition": "[the surface with 1 CH₃ on its Ti atom and 1 F fewer] + CH₄ → [the surface with 2 CH₃ on its Ti atom and 2 F fewer] + HF", "eV": {"r²SCAN+rVV10": 2.6, "HSE06-D3(BJ)": 2.39, "rev-vdW-DF2": 2.5, "RPBE": 2.81, "ωB97M-V": 2.52}, "agreement": "The 4 methods with dispersion agree on the sign, and span 0.21 eV, or 8% of r²SCAN+rVV10's value. RPBE, without dispersion, has the same sign as r²SCAN+rVV10."}, {"quantity": "energy for the atom to leave with its ligands", "definition": "[the surface with 2 CH₃ on its Ti atom and 2 F fewer] → [the surface without its Ti atom and 4 F] + TiF₂(CH₃)₂", "eV": {"r²SCAN+rVV10": 3.32, "HSE06-D3(BJ)": 3.49, "rev-vdW-DF2": 2.64, "RPBE": 0.53, "ωB97M-V": 3.31}, "agreement": "The 4 methods with dispersion agree on the sign, and span 0.85 eV, or 26% of r²SCAN+rVV10's value. RPBE, without dispersion, has the same sign as r²SCAN+rVV10."}, {"quantity": "energy for the atom to leave as its plain halide", "definition": "[the starting surface] → [the surface without its Ti atom and 4 F] + TiF₄", "eV": {"r²SCAN+rVV10": 3.5, "HSE06-D3(BJ)": 3.53, "rev-vdW-DF2": 2.78, "RPBE": 1.11, "ωB97M-V": 3.47}, "agreement": "The 4 methods with dispersion agree on the sign, and span 0.75 eV, or 21% of r²SCAN+rVV10's value. RPBE, without dispersion, has the same sign as r²SCAN+rVV10."}, {"quantity": "energy of the whole removal from this site", "definition": "[the starting surface] + 2 CH₄ → [the surface without its Ti atom and 4 F] + TiF₂(CH₃)₂ + 2 HF", "eV": {"r²SCAN+rVV10": 7.92, "HSE06-D3(BJ)": 7.63, "rev-vdW-DF2": 7.11, "RPBE": 5.43, "ωB97M-V": 7.63}, "agreement": "The 4 methods with dispersion agree on the sign, and span 0.81 eV, or 10% of r²SCAN+rVV10's value. RPBE, without dispersion, has the same sign as r²SCAN+rVV10."}, {"quantity": "energy to take up the last ligand from another reagent", "definition": "[the surface with 1 CH₃ on its Ti atom and 1 F fewer] + Al(CH₃)₃ → [the surface with 2 CH₃ on its Ti atom and 2 F fewer] + AlF(CH₃)₂", "eV": {"r²SCAN+rVV10": 0.42, "HSE06-D3(BJ)": 0.35, "rev-vdW-DF2": 0.4, "RPBE": 0.75, "ωB97M-V": 0.41}, "agreement": "The 4 methods with dispersion agree on the sign, and span 0.07 eV, or 17% of r²SCAN+rVV10's value. RPBE, without dispersion, has the same sign as r²SCAN+rVV10."}, {"quantity": "energy of the whole removal from this site by that reagent", "definition": "[the starting surface] + 2 Al(CH₃)₃ → [the surface without its Ti atom and 4 F] + TiF₂(CH₃)₂ + 2 AlF(CH₃)₂", "eV": {"r²SCAN+rVV10": 3.58, "HSE06-D3(BJ)": 3.56, "rev-vdW-DF2": 2.9, "RPBE": 1.31, "ωB97M-V": 3.4}, "agreement": "The 4 methods with dispersion agree on the sign, and span 0.68 eV, or 19% of r²SCAN+rVV10's value. RPBE, without dispersion, has the same sign as r²SCAN+rVV10."}], "notes": ["In the search for the surface with 1 CH₃ on its Ti atom and 1 F fewer, the learned potential met a form 0.11 eV below its own lowest, in which a ligand broke up or bonded to another atom than a metal's, and which DFT didn't calculate. That form was passed over, so the state may be metastable.", "In the search for the surface with 2 CH₃ on its Ti atom and 2 F fewer, the learned potential met a form 2.63 eV below its own lowest, in which a ligand broke up or bonded to another atom than a metal's, and which DFT didn't calculate. That form was passed over, so the state may be metastable.", "Around the vacancy, 1 of the surface's own O has changed site. That state's energy includes this, on which the methods can differ much."], "states": {"about": "All of these are r²SCAN+rVV10's, unless a key names another method. An atom's number is its place in the cell, and a bonded neighbour is any atom within about 1.3 times the sum of the covalent radii. A slab's gap and edges are those of the whole thin slab at its k-points, surface states and underside included, so they aren't the material's own. Those points omit Γ, so they can overstate even the slab's gap, and serve only to compare states. Where a molecule has no bound empty level, its LUMO is a state of its box. The dipole is the whole cell's, and is positive where its positive end is on top. Numbers differ from state to state. Positions are those of the reacting atom, its ligands and their bonded neighbours, or of the atoms around a vacancy, with the vacuum along +z.", "each": [{"state": "the starting surface", "formula": "Ti₄₈O₈₄F₂₄", "bonded_neighbours_Å": {"Ti144": "F156 1.75, F150 1.99, O138 1.93, O137 1.93, O131 1.97, O118 2.07"}, "bonds_that_tie_it_to_the_surface_Å": {"Ti144": [1.93, 1.93, 1.97, 1.99, 2.07]}, "bader_charges_e": {"Ti144": 2.42}, "gap_eV": {"r²SCAN+rVV10": 2.98, "HSE06-D3(BJ)": 4.13}, "band_edges_from_the_vacuum_eV": {"r²SCAN+rVV10": {"highest_filled": -9.61, "lowest_empty": -6.63}, "HSE06-D3(BJ)": {"highest_filled": -10.48, "lowest_empty": -6.35}}, "dipole_e_Å": -0.02, "positions_Å": "O118 7.54 7.32 17.61; O131 7.54 4.38 18.50; O137 9.43 5.88 19.04; O138 5.65 5.88 19.03; Ti144 7.54 6.17 19.33; F150 7.54 8.07 19.91; F156 7.54 5.75 21.02"}, {"state": "the surface with 1 CH₃ on its Ti atom and 1 F fewer", "formula": "Ti₄₈CH₃O₈₄F₂₃", "bonded_neighbours_Å": {"Ti144": "O138 1.93, O137 1.93, O131 1.96, O118 2.10, F150 2.04, C156 2.05"}, "bonds_that_tie_it_to_the_surface_Å": {"Ti144": [1.93, 1.93, 1.96, 2.04, 2.1]}, "ligands'_bonds_to_metal_atoms_Å": ["CH₃: C156–Ti144 2.05"], "rise_from_its_starting_place_Å": -0.02, "bader_charges_e": {"Ti144": 2.25, "C156": -0.41, "sum over the ligands": -0.29}, "gap_eV": {"r²SCAN+rVV10": 1.64, "HSE06-D3(BJ)": 2.7}, "dipole_e_Å": 0.19}, {"state": "the surface with 2 CH₃ on its Ti atom and 2 F fewer", "formula": "Ti₄₈C₂H₆O₈₄F₂₂", "other_starts_relaxed_by_dft_lie_higher_by_eV": [0.0], "bonded_neighbours_Å": {"Ti144": "O138 1.92, O137 1.92, O131 1.96, O118 2.06, C155 2.09, C159 2.38"}, "bonds_that_tie_it_to_the_surface_Å": {"Ti144": [1.92, 1.92, 1.96, 2.06]}, "ligands'_bonds_to_metal_atoms_Å": ["CH₃: C155–Ti144 2.09", "CH₃: C159–Ti124 2.21, C159–Ti144 2.38"], "rise_from_its_starting_place_Å": -0.03, "bader_charges_e": {"Ti144": 2.21, "C155": -0.41, "C159": -0.6, "sum over the ligands": -0.78}, "gap_eV": {"r²SCAN+rVV10": 1.51, "HSE06-D3(BJ)": 2.51}, "band_edges_from_the_vacuum_eV": {"r²SCAN+rVV10": {"highest_filled": -7.67, "lowest_empty": -6.17}, "HSE06-D3(BJ)": {"highest_filled": -8.36, "lowest_empty": -5.85}}, "dipole_e_Å": 0.29, "positions_Å": "O118 7.54 7.35 17.65; Ti124 7.54 9.11 18.37; O131 7.54 4.34 18.45; O137 9.43 5.85 19.05; O138 5.65 5.85 19.05; Ti144 7.54 6.11 19.30; C155 7.54 5.49 21.29; H156 8.43 5.81 21.83; H157 6.64 5.79 21.82; H158 7.55 4.39 21.20; C159 7.54 8.22 20.39; H160 7.54 9.31 20.55; H161 6.65 7.90 20.93; H162 8.44 7.91 20.93"}, {"state": "CH₄", "formula": "CH₄", "bonded_neighbours_Å": {"H1": "C2 1.09"}, "bader_charges_e": {"H1": -0.01, "C2": 0.02}}, {"state": "HF", "formula": "HF", "bonded_neighbours_Å": {"H1": "F2 0.92"}, "bader_charges_e": {"H1": 0.72, "F2": -0.72}}, {"state": "the surface without its Ti atom and 4 F", "formula": "Ti₄₇O₈₄F₂₀", "other_starts_relaxed_by_dft_lie_higher_by_eV": [0.09, 0.11, 0.27], "bonded_neighbours_Å": {"F151": "Ti123 1.98, Ti141 2.00", "O138": "Ti121 1.79, Ti140 1.85", "O118": "Ti124 1.79, Ti108 1.86", "O131": "Ti123 1.77, Ti121 1.84", "Ti123": "O131 1.77, O111 1.88, O115 1.97, O130 2.08, F151 1.98, F147 1.98", "Ti124": "O114 1.78, O118 1.79, O129 1.93, O127 1.93, O135 2.14", "Ti140": "O120 1.80, O137 1.84, O138 1.85, O134 1.94, O128 2.07", "Ti141": "F148 1.76, F151 2.00, F144 2.04, O134 1.86, O130 1.89, O117 2.06"}, "gap_eV": {"r²SCAN+rVV10": 2.94, "HSE06-D3(BJ)": 4.1}, "dipole_e_Å": 0.5, "positions_Å": "O118 18.85 7.41 17.59; Ti123 9.31 3.95 18.30; Ti124 18.87 9.12 18.12; O131 7.54 3.99 18.49; O138 16.89 5.73 19.19; Ti140 15.12 6.24 19.05; Ti141 11.41 6.06 19.31; F151 9.44 5.80 19.01"}, {"state": "TiF₂(CH₃)₂", "formula": "TiC₂H₆F₂", "bonded_neighbours_Å": {"Ti1": "F3 1.76, F2 1.76, C4 2.05, C8 2.05"}, "bader_charges_e": {"Ti1": 2.14, "F2": -0.65, "F3": -0.65, "C4": -0.47, "C8": -0.47}, "homo_lumo_gap_eV": {"r²SCAN+rVV10": 4.06, "HSE06-D3(BJ)": 5.42}, "positions_Å": "Ti1 8.71 7.97 8.54; F2 8.75 9.15 9.84; F3 9.29 6.36 8.94; C4 9.84 8.69 6.98; H5 10.88 8.80 7.28; H6 9.78 8.00 6.13; H7 9.45 9.67 6.67; C8 6.79 7.83 7.84; H9 6.44 8.81 7.52; H10 6.76 7.14 6.99; H11 6.13 7.45 8.62"}, {"state": "TiF₄", "formula": "TiF₄", "bonded_neighbours_Å": {"Ti1": "F4 1.75, F5 1.75, F3 1.75, F2 1.75"}, "bader_charges_e": {"Ti1": 2.42, "F5": -0.61}}, {"state": "Al(CH₃)₃", "formula": "AlC₃H₉", "bonded_neighbours_Å": {"Al1": "C2 1.95, C10 1.95, C6 1.95"}, "bader_charges_e": {"Al1": 2.35, "C10": -0.75}}, {"state": "AlF(CH₃)₂", "formula": "AlC₂H₆F", "bonded_neighbours_Å": {"Al1": "F2 1.66, C3 1.94, C7 1.94"}, "bader_charges_e": {"Al1": 2.41, "F2": -0.89, "C7": -0.77}}]}, "run_times": ["r²SCAN+rVV10 relaxation in our DFT code, with the learned potential PET-MAD choosing the steps, 12 runs (151 to 162 atoms): 128 to 637 s each on 16 vCPUs (AMD EPYC, AMD EPYC 9755, Intel Xeon).", "r²SCAN+rVV10 single point in our DFT code, with a search for lower electronic states, 12 runs (151 to 162 atoms): 358 to 1,726 s each on 16 vCPUs (AMD EPYC, AMD EPYC 9755, Intel Xeon).", "search for low forms with the learned potential PET-MAD and D3(BJ), 7 runs (151 to 162 atoms): 1,476 to 4,584 s each on 16 vCPUs (AMD EPYC, Intel Xeon).", "search for low forms with the learned potential PET-MAD and D3(BJ) (156 atoms): 3,564 s on 32 vCPUs (AMD EPYC).", "rev-vdW-DF2 single point in our DFT code, with a search for lower electronic states, 5 runs (151 to 162 atoms): 239 to 424 s each on 16 vCPUs (AMD EPYC, AMD EPYC 9755, Intel Xeon).", "RPBE single point in our DFT code, with a search for lower electronic states, 5 runs (151 to 162 atoms): 227 to 353 s each on 16 vCPUs (AMD EPYC, AMD EPYC 9755).", "HSE06-D3(BJ) single point in our DFT code, with a search for lower electronic states, 2 runs (156 to 159 atoms): 48 to 53 s each on one H200.", "ωB97M-V single point in our DFT code, with a search for lower electronic states, 2 runs (156 to 159 atoms): 125 to 174 s each on one H200.", "HSE06-D3(BJ) single point in our DFT code, with a search for lower electronic states, 3 runs (151 to 162 atoms): 55 to 56 s each on one H100.", "ωB97M-V single point in our DFT code, with a search for lower electronic states, 3 runs (151 to 162 atoms): 136 to 185 s each on one H100.", "search for a molecule's low forms with the learned potential OrbMol-v2, 6 runs (2 to 13 atoms): 12 to 18 s each on 8 vCPUs (AMD EPYC, Intel Xeon).", "r²SCAN+rVV10 relaxation of a molecule in our DFT code, with the learned potential OrbMol-v2 choosing the steps, 6 runs (2 to 13 atoms): 12 to 54 s each on 16 vCPUs (AMD EPYC, Intel Xeon).", "r²SCAN+rVV10 single point of a molecule in our DFT code, with a search for lower electronic states, 6 runs (2 to 13 atoms): 32 to 84 s each on 8 vCPUs (AMD EPYC).", "rev-vdW-DF2 single point of a molecule in our DFT code, with a search for lower electronic states, 6 runs (2 to 13 atoms): 18 to 66 s each on 8 vCPUs (AMD EPYC).", "RPBE single point of a molecule in our DFT code, with a search for lower electronic states, 6 runs (2 to 13 atoms): 9 to 32 s each on 8 vCPUs (AMD EPYC).", "HSE06-D3(BJ) single point of a molecule in our DFT code, with a search for lower electronic states, 4 runs (2 to 13 atoms): 19 to 41 s each on 8 vCPUs (AMD EPYC).", "ωB97M-V single point of a molecule in our DFT code, with a search for lower electronic states, 2 runs (2 to 5 atoms): 66 to 72 s each on 8 vCPUs (AMD EPYC).", "HSE06-D3(BJ) single point of a molecule in our DFT code, with a search for lower electronic states (11 atoms): 49 s on 16 vCPUs (Intel Xeon).", "ωB97M-V single point of a molecule in our DFT code, with a search for lower electronic states (11 atoms): 95 s on 16 vCPUs (AMD EPYC).", "HSE06-D3(BJ) single point of a molecule in our DFT code, with a search for lower electronic states (5 atoms): 11 s on one H200.", "ωB97M-V single point of a molecule in our DFT code, with a search for lower electronic states, 3 runs (5 to 13 atoms): 10 to 19 s each on one H200.", "a run of our DFT code that needed more memory, 2 runs (10 to 13 atoms): 31 to 49 s each on 8 vCPUs (AMD EPYC)."]}